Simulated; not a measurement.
{"formula": "CeBiOS2", "space_group": "P4/nmm", "property": "band gap", "method": {"name": "HSE06, without phonons or spin–orbit coupling", "program": "dft", "known_error": "In our tests HSE06 left no gap in two magnets that are measured to have one of about 1 eV or more."}, "notes": ["The calculation keeps the crystal's symmetry, so it could miss a gap that needs orbitals or charges to order, or atoms to pair.", "The remaining notes are on the crystal's structure and ground state.", "r²SCAN leaves the 4f electron of trivalent Ce at the Fermi level, which can make an insulator a metal. A partly filled 4f shell has several states in r²SCAN, and a calculation can end in one that is up to 0.1 eV per atom above the lowest.", "r²SCAN+rVV10 can give a metal moments that are too large, or that the real one lacks, and can choose the wrong order."], "caution": "The crystal's structure or ground state is in some doubt; see the notes after the results.", "structure": {"origin_choice": 2, "cell": {"a": 3.995, "c": 13.593}, "sites": [["Ce", "2c", 0.25, 0.25, 0.0911], ["Bi", "2c", 0.25, 0.25, 0.6253], ["O", "2a", 0.75, 0.25, 0], ["S", "2c", 0.25, 0.25, 0.3855], ["S", "2c", 0.25, 0.25, 0.813]], "relaxed_in": "r²SCAN+rVV10", "starting_structure": "a calculated one from the Materials Project"}, "values": {"band_gap_eV": 0.0, "sizes_of_the_largest_moments_within_atomic_spheres_μB": {"Ce": 0.88}}, "ground_state": {"method": "r²SCAN+rVV10", "program": "dft", "energy_above_hull_meV_per_atom": 6, "band_gap_eV": 0.0, "band_gap_with_spin_orbit_eV": 0.0, "magnetic_order": "ferromagnetic", "kind_of_order_is_decided_in_this_method": false}, "notes_on_the_results": {"notes": ["It isn't counted as a half-metal in HSE06: the minority spin has a gap of 1.16 eV, but the Fermi level lies at or beyond its upper edge.", "The remaining notes are on the crystal's structure and ground state.", "The magnetic order is undecided, since the lowest states are too close to rank with confidence.", "A distortion to a lower symmetry strains the crystal by up to 0.4%, which is averaged out in the structure that is given."]}, "run_times": {"this_property": ["HSE06 single point with band energies, 2 runs (10 atoms, 98 k-points, bands at 10 k-points, spin-polarised): 9.6 to 78 min each on 16 vCPUs (AMD EPYC).", "PBEsol+U single point, 2 runs (10 atoms, 12 k-points, spin-polarised): 12 to 16 s each on 4 vCPUs (AMD EPYC).", "PBEsol+U search for the lowest filling of the orbitals (10 atoms, 12 k-points, spin-polarised, light settings): 27 s on 4 vCPUs (AMD EPYC).", "Together these used 23 vCPU-hours."]}}